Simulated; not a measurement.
{"formula": "Y2CuInS4", "space_group": "Cmcm", "property": "Seebeck coefficient against doping and temperature", "of": {"carriers": "holes"}, "method": {"name": "Boltzmann equation at a constant relaxation time, on r²SCAN's bands with spin–orbit coupling", "program": "The DFT code and BoltzTraP2 26.3.1", "known_error": "In our tests on 18 doped crystals with gaps under 1 eV in r²SCAN, it missed 76 measured coefficients by 24 μV/K in the median, and nine in ten by under 100. Our checks add no k-points between the lines that a note describes, so a value can occasionally be off by several times what they show, above all where many bands cross near an edge, as in a supercell."}, "notes": ["Each mass is that of one parabolic band with as many holes and the same conductivity or Seebeck coefficient. Those are of the holes alone, and count the undoped crystal's own among them.", "The values without an axis are for grains of all orientations side by side.", "While one sign of carrier conducts, the coefficient depends on how the relaxation time changes with energy, and not on its length. The second set of values has scattering in proportion to the density of states, which in doped crystals missed measurements by more, nearly always falling short, and sometimes had the wrong sign.", "Doping only moves the Fermi level in the static crystal's bands, which is crude at 10²¹ per cm³. Phonon drag and polarons are left out, and whether the crystal can be so doped or so heated isn't calculated.", "The remaining notes are on the crystal's structure and ground state.", "r²SCAN puts Cu's and Ag's filled d levels too high, so such a compound's gap is typically 0.6 to 1.1 eV too narrow, and can close."], "caution": "Some of these results are doubtful; see the notes after them.", "structure": {"cell": {"a": 3.938, "b": 13.496, "c": 13.704}, "sites": [["Y", "8f", 0, 0.3655, 0.0621], ["Cu", "4c", 0, 0.8344, 0.25], ["In", "4c", 0, 0.1043, 0.25], ["S", "4a", 0, 0, 0], ["S", "4c", 0, 0.4297, 0.25], ["S", "8f", 0, 0.2631, 0.6112]], "relaxed_in": "r²SCAN", "starting_structure": "a calculated one from the Alexandria database"}, "values": {"net_doping_per_cm3": [1e+18, 1e+19, 1e+20, 1e+21], "seebeck_coefficient_microvolt_per_K": {"300 K": [450, 258, 98, 49], "600 K": [556, 361, 182, 81], "900 K": [276, 426, 247, 109]}, "seebeck_coefficient_with_scattering_by_density_of_states_microvolt_per_K": {"300 K": [393, 201, 46, 16], "600 K": [481, 285, 103, 25], "900 K": [279, 340, 157, 43]}, "seebeck_coefficient_by_axis_microvolt_per_K": {"a": {"300 K": [456, 264, 106, 55], "600 K": [570, 375, 198, 98], "900 K": [155, 444, 270, 133]}, "b": {"300 K": [445, 252, 90, 51], "600 K": [541, 344, 163, 66], "900 K": [383, 404, 220, 77]}, "c": {"300 K": [451, 258, 99, 25], "600 K": [560, 364, 186, 44], "900 K": [542, 426, 238, 75]}}, "conductivity_over_relaxation_time_1e18_per_ohm_m_s": {"300 K": [0.04, 0.4, 3.4, 18], "600 K": [0.032, 0.31, 2.8, 17], "900 K": [0.043, 0.25, 2.3, 17]}, "conductivity_over_relaxation_time_by_axis_1e18_per_ohm_m_s": {"a": {"300 K": [0.049, 0.48, 4.4, 28], "600 K": [0.042, 0.41, 3.8, 29], "900 K": [0.071, 0.36, 3.4, 29]}, "b": {"300 K": [0.055, 0.54, 4.4, 16], "600 K": [0.04, 0.4, 3.4, 16], "900 K": [0.044, 0.29, 2.6, 15]}, "c": {"300 K": [0.017, 0.16, 1.4, 8.8], "600 K": [0.013, 0.13, 1.2, 7.2], "900 K": [0.014, 0.11, 0.98, 6.2]}}, "undoped_seebeck_coefficient_microvolt_per_K": {"600 K": -113, "900 K": -132}, "undoped_seebeck_coefficient_with_scattering_by_density_of_states_microvolt_per_K": {"600 K": 59, "900 K": -56}, "undoped_seebeck_coefficient_by_axis_microvolt_per_K": {"a": {"600 K": -341, "900 K": -277}, "b": {"600 K": 164, "900 K": 62}, "c": {"600 K": 496, "900 K": 435}}, "undoped_conductivity_over_relaxation_time_1e18_per_ohm_m_s": {"600 K": 0.0014, "900 K": 0.038}, "undoped_conductivity_over_relaxation_time_by_axis_1e18_per_ohm_m_s": {"a": {"600 K": 0.0024, "900 K": 0.073}, "b": {"600 K": 0.0013, "900 K": 0.032}, "c": {"600 K": 0.00033, "900 K": 0.0079}}, "undoped_carriers_of_each_sign_per_cm3": {"600 K": 1.9e+16, "900 K": 6.1e+17}, "fermi_level_below_the_valence_band_top_eV": {"300 K": [-0.07, -0.01, 0.09, 0.29], "600 K": [-0.21, -0.08, 0.06, 0.28], "900 K": [-0.35, -0.19, 0.0, 0.26]}, "conductivity_mass_in_electron_masses": {"300 K": [0.7, 0.71, 0.83, 1.6], "600 K": [0.89, 0.9, 1.0, 1.6], "900 K": [1.1, 1.1, 1.2, 1.7]}, "seebeck_mass_in_electron_masses": {"300 K": [0.72, 0.72, 0.76, 1.6], "600 K": [0.82, 0.82, 0.88, 1.4], "900 K": [0.97, 0.97, 1.0, 1.3]}, "highest_power_factor_over_relaxation_time_1e10_W_per_m_K2_s": {"300 K": 4.2, "600 K": 11, "900 K": 20}, "doping_at_that_power_factor_per_cm3": {"300 K": 1e+21, "600 K": 9e+20, "900 K": 7e+20}, "seebeck_coefficient_at_that_power_factor_microvolt_per_K": {"300 K": 49, "600 K": 86, "900 K": 124}, "with_a_coefficient_of_at_least_100_microvolt_per_K": {"highest_power_factor_over_relaxation_time_1e10_W_per_m_K2_s": {"300 K": 3.6, "600 K": 11}, "doping_at_that_power_factor_per_cm3": {"300 K": 5e+19, "600 K": 5e+20}, "seebeck_coefficient_at_that_power_factor_microvolt_per_K": {"300 K": 141, "600 K": 100}}, "gap_of_these_bands_eV": 0.84}, "ground_state": {"method": "r²SCAN", "program": "dft", "energy_above_hull_meV_per_atom": 50, "magnetic_order": "none"}, "notes_on_the_results": {"notes": ["The undoped crystal's own electrons and holes change the coefficient by 10 μV/K or more up to 10¹⁸ per cm³ at 900 K, and the second set's often at heavier doping and lower temperature too. Those values hang on the gap, and on giving electrons and holes the same relaxation time. r²SCAN usually makes a gap too narrow. HSE06 gives these bands a gap of 1.35 eV.", "The bands have a gap of 0.84 eV, against a gap of 0.84 eV without spin–orbit coupling.", "The sums count the calculated bands' states within 1.2 eV of the band edges, with BoltzTraP2's limit on the Fermi function's argument (fd._FD_XMAX) set to 60. For the second set, our script finds the mean squared velocity at each energy in bins of 0.005 meV, on up to eight randomly shifted k-meshes.", "BoltzTraP2 interpolated the bands from 266 k-points that symmetry leaves distinct, and misses further points near the edges by about 1 meV. The crystal's lattice planes lie up to 13.7 Å apart, so each k-point near a band edge was put on a line of 12 across the zone, at right angles to those planes. As a check, the sums were repeated with lines of half as many, and with a Fourier series that is smoother from one line to the next, each time with other random shifts. That changes the given tables of Seebeck coefficients and conductivities by 2% or less, with a coefficient's size taken as at least 86 μV/K and at most 500.", "The undoped values hang on the gap, and the coefficient above all on the assumption that electrons and holes have the same relaxation time. At 600 K the two sets disagree even in its sign, so the bands alone don't settle it. At 600 K they hold only for a perfect crystal, since a real one's defects can outnumber so few carriers. At 300 K so few carriers cross the gap that they aren't given.", "The highest power factor is sought among the dopings of 10¹⁷ to 10²¹ per cm³ that give the coefficient the carriers' own sign, and leave the Fermi level within 0.5 eV of the gap. At 300 K it is still rising at one of those limits. At 300 and 600 K its coefficient is under 100 μV/K in size, so the carriers' own conduction of heat would leave a poor thermoelectric."]}, "run_times": {"this_property": ["r²SCAN+SOC single point with band energies, 3 runs (16 atoms, 80 k-points): from 44 s (bands at 55 k-points) to 1.7 min (bands at 102 k-points) on 16 vCPUs (Intel Xeon), summing to 3.4 min.", "r²SCAN+SOC single point with band energies (16 atoms, 80 k-points, bands at 115 k-points): 3.0 min on 16 vCPUs (Intel Xeon).", "BoltzTraP2, band interpolation and Boltzmann transport, 3 runs (16 atoms, 10 bands): from 10 s (266 irreducible k-points) to 13 s (200 irreducible k-points) on 4 vCPUs (AMD EPYC), summing to 34 s.", "Together these used 1.7 vCPU-hours."]}}